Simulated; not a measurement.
{"formula": "KVO2(IO3)2", "space_group": "P2_1/c", "property": "orbital make-up of the electronic states", "method": {"name": "r²SCAN, with Löwdin's projections of the states", "program": "our DFT code", "known_error": "In our tests on 61 crystals, our DFT code and VASP agreed within 0.05 eV on a centre and 1 point on a share nine times in ten, but another choice of orbitals often changes a share by 10 to 60% of itself, and typically moves a centre by 0.1 eV, or by 0.3 for an early metal's d and 0.7 for a metal's p."}, "notes": ["Our DFT code projects the states on free atoms' orbitals, made orthogonal by Löwdin's method, and our own script averages over energy, so counts and shares are approximate.", "A shell's centre is the mean energy of the middle 80% of its filled states, over all its element's atoms, and its marks are the means around their 10% and 90% points. Its count includes its share of the bonds, so a formally empty shell has one too.", "What a shell has below the lowest energy that is counted, as in the 2s bands of N, O and F, is left out, so its count can be short.", "Energies are from the valence-band top, and states are counted down to −12 eV, or −17 for K 3p. A shell may have gaps between its marks, so its centre is a mean and needn't be a level. Weight in a distant band can pull a mark far out, and the centre too.", "The shares of the highest filled and the lowest empty state are means over any states that are degenerate with them. Those within 0.3 eV can differ, since a flatter band nearby can outweigh that state.", "The rest of the states lies in shells that aren't named, such as most elements' outer s, or in no orbital, as between the atoms. Most metals' empty p shells aren't projected on, so their neighbours' counts and shares take in part of that weight.", "These states are calculated without spin–orbit coupling, which would split I 5p.", "The remaining notes are on the crystal's structure and ground state.", "In a chromate or an alkali metal's vanadate, the gap in r²SCAN can be too wide, as four were by 15 to 23% in our tests."], "structure": {"cell": {"a": 9.475, "b": 5.212, "c": 16.266, "beta": 110}, "sites": [["K", "4e", 0.0839, 0.2232, 0.4082], ["V", "4e", 0.2977, 0.721, 0.3128], ["I", "4e", 0.225, 0.2248, 0.1781], ["I", "4e", 0.4382, 0.681, 0.0719], ["O", "4e", 0.0716, 0.2369, 0.0777], ["O", "4e", 0.1535, 0.5494, 0.7242], ["O", "4e", 0.1578, 0.0339, 0.7396], ["O", "4e", 0.2607, 0.6774, 0.4022], ["O", "4e", 0.2991, 0.6907, 0.1253], ["O", "4e", 0.3804, 0.1237, 0.5169], ["O", "4e", 0.3953, 0.0593, 0.3366], ["O", "4e", 0.4513, 0.5634, 0.3207]], "relaxed_in": "r²SCAN", "starting_structure": "a measured one from the Crystallography Open Database"}, "values": {"filled_shells": {"K 3p": {"electrons_per_atom": 6.0, "centre_eV": -10.77, "lower_mark_eV": -11.0, "upper_mark_eV": -10.6}, "V 3d": {"electrons_per_atom": 2.9, "centre_eV": -2.89, "lower_mark_eV": -5.1, "upper_mark_eV": -1.3}, "I 5p": {"electrons_per_atom": 2.2, "centre_eV": -4.9, "lower_mark_eV": -6.9, "upper_mark_eV": -1.8}, "O 2p": {"electrons_per_atom": 4.9, "centre_eV": -2.1, "lower_mark_eV": -5.3, "upper_mark_eV": -0.5}}, "shares_within_0.3_eV_of_the_valence_band_top_percent": {"O 2p": 88, "I 5p": 4, "V 3d": 1, "the rest": 7}, "shares_within_0.3_eV_of_the_conduction_band_bottom_percent": {"V 3d": 64, "O 2p": 23, "I 5p": 9, "the rest": 5}, "shares_of_the_highest_filled_state_percent": {"O 2p": 86, "I 5p": 5, "the rest": 8}, "shares_of_the_lowest_empty_state_percent": {"V 3d": 63, "O 2p": 22, "I 5p": 10, "the rest": 5}}, "ground_state": {"method": "r²SCAN", "program": "our DFT code", "energy_above_hull_meV_per_atom": 0, "magnetic_order": "none"}, "notes_on_the_results": {"notes": ["The highest energy at which K 3p holds most of the states is −10.55 eV, with no empty range between that and the next filled states."]}, "run_times": {"this_property": ["Our DFT code, r²SCAN single point with density of states (48 atoms, 45 k-points, 264-point k-mesh for the density of states): 5.5 min on 16 vCPUs (Intel Xeon)."]}}